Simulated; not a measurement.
{"formula": "LaPdF6", "space_group": "P-1", "property": "relaxed structure and formation energy", "method": {"name": "r²SCAN", "program": "dft", "known_error": "On oxides and halides in our tests, it missed measured formation enthalpies by 0.07 eV per atom and volumes by 1% on average. Its competing phases and elements may have used any of our builds. Put on one zero, their energies agreed within 0.13 meV per atom in nine of ten, but about one magnetic run in fifty ended in another state."}, "notes": ["The hull is built from a list of measured and predicted phases of these elements, in the same method. Most of those were relaxed by a learned potential and then loosely by DFT, which in a few left the potential's cell as it was.", "In our tests the cohesive energies of 22 transition metals missed by 0.4 eV per atom on average, and a compound carries its elements' errors in proportion.", "A label such as F1 counts that element's sites, in the structure's order.", "The formation energy is relative to double hcp La, fcc Pd (ferromagnetic in r²SCAN, unlike the real metal; the moments lower that metal by about 10 meV per Pd atom) and F₂ molecules.", "Our list of phases has no other structure of this formula, so none was compared.", "Its gap is called direct or indirect in the zone of the magnetic cell, which is twice as large as the crystal's primitive cell and folds its bands.", "r²SCAN can choose the wrong magnetic order, or give one to a crystal that really has none."], "caution": "Some of these results are doubtful; see the notes after them.", "structure": {"cell": {"a": 4.288, "b": 4.801, "c": 5.583, "alpha": 80.09, "beta": 73.48, "gamma": 89.87}, "sites": [["La", "1a", 0, 0, 0], ["Pd", "1h", 0.5, 0.5, 0.5], ["F", "2i", 0.1421, 0.6061, 0.772], ["F", "2i", 0.2223, 0.1691, 0.5341], ["F", "2i", 0.4336, 0.7698, 0.1549]], "relaxed_in": "r²SCAN", "before_relaxation": {"source": "a calculated one from the Alexandria database", "space_group": "P-1", "cell": {"a": 4.353, "b": 5.457, "c": 5.804, "alpha": 75.13, "beta": 68.25, "gamma": 79.91}, "sites": [["La", "1a", 0, 0, 0], ["Pd", "1h", 0.5, 0.5, 0.5], ["F", "2i", 0.1727, 0.6818, 0.7608], ["F", "2i", 0.1849, 0.2504, 0.564], ["F", "2i", 0.4647, 0.7843, 0.1475]]}}, "values": {"formation_energy_eV_per_atom": -2.92, "energy_above_hull_meV_per_atom": 75, "cohesive_energy_eV_per_atom": 4.58, "band_gap_eV": 1.63, "gap_is_direct": false, "least_direct_gap_eV": 1.72, "density_g_per_cm3": 5.5, "volume_Å3_per_atom": 13.55, "magnetic_order": "antiferromagnetic", "kind_of_order_is_decided_in_this_method": true, "net_moment_μB_per_formula_unit": 0.0, "dimensions_of_bonding": 3, "is_polar": false, "nearest_neighbours_Å": {"Pd–F": 1.94, "La–F": 2.44}, "neighbours": {"La": "8 F at 2.44 to 2.52 Å [distorted LaF₈ cube; 2 more F at 2.96 Å]", "Pd": "6 F (2 at 1.94, 2 at 1.96 and 2 at 2.22 Å)", "F1": "1 Pd at 1.96 Å and 1 La at 2.44 Å", "F2": "1 Pd at 1.94 Å and 1 La at 2.49 Å", "F3": "1 Pd at 2.22 Å and 2 La at 2.45 and 2.52 Å"}, "shortest_distances_of_other_pairs_Å": {"La–Pd": 3.53}, "lowest_mixture_of_other_formulas": [{"formula": "LaF3", "space_group": "P-3c1", "share_of_atoms": 0.5, "formation_energy_eV_per_atom": -4.508, "structure_is_from": "the Materials Project"}, {"formula": "PdF3", "space_group": "R-3", "share_of_atoms": 0.5, "formation_energy_eV_per_atom": -1.483, "structure_is_from": "our own calculations"}], "energy_above_that_mixture_meV_per_atom": 75}, "notes_on_the_results": {"notes": ["DFT reaches this structure both by itself and after a learned potential has taken the relaxation's first steps. No distortion of lower symmetry was looked for, except any that an order of spins or orbitals brings, so the crystal may be unstable against one.", "The crystal's relaxation moved far from the starting structure.", "Through its 8 F, La shares edges with 2 La and 2 Pd, and corners with 4 Pd. Through its 6 F, Pd shares edges with 2 La, and corners with 4 La.", "Without a U, the gap in r²SCAN of a compound with moments on an open d shell can be several times too narrow."]}, "run_times": {"relaxation_and_ground_state": ["The learned potential PET-MAD, first guess at the structure, which DFT may not use (8 atoms): 11 s on 4 vCPUs (AMD EPYC).", "r²SCAN single point, 9 runs (8 atoms): from 8 s (96 k-points, light settings) to 18 s (96 k-points, spin-polarised) on 4 vCPUs (AMD EPYC), summing to 1.8 min.", "r²SCAN single point, 14 runs (spin-polarised): from 5 s (16 atoms, 48 k-points, light settings) to 14 s (16 atoms, 120 k-points, light settings) on 16 vCPUs (AMD EPYC), summing to 2.0 min.", "r²SCAN relaxation, 5 runs (spin-polarised): from 5 s (8 atoms, 60 k-points, 2 steps) to 20 s (16 atoms, 48 k-points, 11 steps) on 16 vCPUs (AMD EPYC), summing to 59 s.", "r²SCAN single point with band energies, 3 runs (16 atoms, 192 k-points, spin-polarised): from 16 s (bands at 15 k-points) to 36 s (bands at 186 k-points) on 16 vCPUs, summing to 71 s.", "Together these used 75 vCPU-minutes."]}}